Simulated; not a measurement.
{"formula": "Ag6W3O8(TeO3)4", "space_group": "C2/c", "property": "point defect", "of": {"defect": "F on O's site", "site": ["O", "8f", 0.0828, 0.1156, 0.9465]}, "method": {"name": "r²SCAN supercell at one k-point, searched from several starting structures in PBEsol, corrected for its size, and set against HSE06's band edges", "program": "VASP 6.6.1, with our DFT code for the band edges and the permittivity, and pydefect 0.10.1 for the correction"}, "notes": ["Only the nearest neighbours are listed, so longer bonds may be left out. In such a compound of W, HSE06's gap may be too wide as well as too narrow, and the levels' depths err with it. The edges' error also passes into the formation energies of charged states, and of those with a shallow or localised carrier.", "The remaining notes are on the crystal's structure and ground state.", "r²SCAN puts Cu's and Ag's filled d levels too high, so such a compound's gap is typically 0.8 to 1.5 eV too narrow, and can close.", "With spin–orbit coupling a gap in r²SCAN is usually too narrow, so it needn't be nearer the real one than the gap without."], "caution": "Some of these results are doubtful; see the notes after them.", "values": {"host_band_gap_eV": 3.89, "stable_charges": [1, -1], "transition_levels": [{"charges": "+1/-1", "above_valence_band_eV": 2.57, "below_conduction_band_eV": 1.32}], "formation_energy_with_fermi_level_at_valence_band_top_eV": {"+1": -0.99, "0": 1.84, "-1": 4.14}, "formation_energy_with_fermi_level_in_mid_gap_eV": 0.95, "growth_for_these_energies": {"chemical_potentials_from_elements_at_0_K_eV": {"F": -2.51, "O": -0.81}, "in_equilibrium_with": ["the phases into which the crystal would decompose, in its place", "solid WO₃ from the Materials Project", "solid Ag₁₃O₆Te (structure by analogy)", "solid AgTeO₃ from the Materials Project", "solid Ag₂WTe₄O₁₂ (structure by analogy)", "solid Ag₂F from the Materials Project"]}, "capture_of_a_carrier": {"charge_before": -1, "captures": "hole", "zero_phonon_line_eV": 2.3, "relaxation_energy_eV": 0.81, "mean_phonon_energy_meV": 41, "huang_rhys_factor": null, "classical_barrier_to_nonradiative_capture_eV": 0.68, "emission_peak_if_radiative_eV": 1.49, "emission_width_at_300_K_eV": 0.53}}, "structure": {"cell": {"a": 29.822, "b": 6.733, "c": 9.532, "beta": 91.77}, "sites": [["Ag", "8f", 0.0289, 0.1014, 0.4054], ["Ag", "8f", 0.1062, 0.15, 0.7025], ["Ag", "8f", 0.1846, 0.1819, 0.9814], ["W", "4e", 0, 0.5645, 0.25], ["W", "8f", 0.1648, 0.3074, 0.344], ["Te", "8f", 0.08, 0.3584, 0.037], ["Te", "8f", 0.2293, 0.3687, 0.6455], ["O", "8f", 0.0296, 0.3053, 0.1482], ["O", "8f", 0.0329, 0.2726, 0.6518], ["O", "8f", 0.0463, 0.4968, 0.8893], ["O", "8f", 0.0828, 0.1156, 0.9465], ["O", "8f", 0.1248, 0.1861, 0.2304], ["O", "8f", 0.1473, 0.4392, 0.8369], ["O", "8f", 0.1499, 0.2374, 0.5163], ["O", "8f", 0.2075, 0.367, 0.1743], ["O", "8f", 0.2091, 0.0567, 0.336], ["O", "8f", 0.2278, 0.4119, 0.4474]], "relaxed_in": "r²SCAN", "starting_structure": "a measured one from the Crystallography Open Database"}, "ground_state": {"method": "r²SCAN", "program": "our DFT code", "energy_above_hull_meV_per_atom": 10, "magnetic_order": "none"}, "notes_on_the_results": {"notes": ["Charges from +1 to −1 were calculated, in a supercell of 132 atoms whose images lie 11.7 Å apart. There, at one mean-value k-point, away from Γ, VASP relaxed 14 defect structures with PBEsol, and then, with r²SCAN, the best at each charge that the defect held. A relaxation stops, often at its first step in the second functional, once it is predicted to gain under 4 meV more in the first or 8 meV in the second, and that gain is counted. One that runs out of steps may have up to 50 meV left. The size correction (after Kumagai and Oba) uses a static permittivity of 17 to 28 by axis. Of three sites it is on the one that is lowest at a charge of +1, by 0.22 and 0.61 eV in PBEsol. Its other charges were started only there, and on another site its levels may differ. Of the ten sites that O has, only three were calculated.", "Aligned by the mean electrostatic potential, HSE06's valence-band top lies 0.78 eV below r²SCAN's, and its conduction-band bottom 0.37 eV above r²SCAN's, whose gap is 2.73 eV with the supercell's settings. These values leave out spin–orbit coupling, which narrows the ground state's gap by 0.11 eV. Unless it is said below, a deep level stays put while those edges move, so its depth changes by that edge's shift.", "The level (+1/−1) takes more than one electron at once (negative U), and there the charge 0 lies 0.27 eV higher.", "At a charge of +1, it has 1 Te at 2.00 Å and 1 Ag at 2.35 Å, where O had 1 Te at 1.85 Å and 1 Ag at 2.20 Å. At a charge of −1, it has 3 Ag at 2.10 to 2.55 Å, where O had 1 Te at 1.85 Å and 2 Ag at 2.20 to 2.46 Å (of which 1 Te is now 2.87 Å away), and lies 0.5 Å off the site, and one Ag atom has moved 1.0 Å towards the defect's site.", "By these energies the crystal can't form from O₂ at 1000 K and 1 bar (−1.10 eV for O), so, of the growths that its competing phases allow, the one that needs the least of that gas is taken, whether or not it is the best. These energies put the crystal 10 meV per atom above its competing phases of other formulas, which is within the functional's error, so it is taken as level with them, which narrows the chemical potentials' range or fixes them.", "At a charge of −1 the defect can capture a hole from the valence-band top, which frees 2.30 eV. The atoms then move, by 10.5 amu^½ Å in mass-weighted distance, and give 0.81 eV to phonons, so the emission peaks at 1.49 eV. Of that relaxation, 0.23 eV is the correction for the cell's size, mostly for the ions' polarisation beyond it. The motion and its forces are only those within the cell. By the forces that set off that motion, the phonons' mean energy is 41 meV, and so the Huang–Rhys factor is 20. That makes the band 0.43 eV wide at half its height in the cold, and 0.53 eV at 300 K. The two states' parabolas cross 0.68 eV up, which is the classical barrier to capture without light. Any error in HSE06's gap passes into these energies. This capture is at the level (0/−1), 2.30 eV above the valence-band top and 1.59 eV below the conduction-band bottom. That isn't among the levels above, since the state at a charge of 0 misses being stable by 0.27 eV where it comes nearest. In that state, with one unpaired electron and 46% of the atoms' spin on one Te, it has 2 Ag at 2.18 to 2.60 Å and 1 Te at 2.36 Å, where O had 1 Te at 1.85 Å and 2 Ag at 2.20 to 2.46 Å. Stiff modes rule the phonons' mean energy, and far softer ones the atoms' motion, so that Huang–Rhys factor can't be trusted. The hole is taken from its band's edge, though by this method it first traps itself in this crystal, by 0.73 eV, which would lower the zero-phonon line by as much. In our tests in GaN, this method's emission peaks were 0.15 to 0.9 eV too low.", "With the Fermi level less than 0.99 eV above the valence-band top its energy is below zero, so it would form until it had pushed the Fermi level back.", "The remaining notes are on the crystal's structure and ground state.", "The ground state's band edges weren't searched for again with spin–orbit coupling, so its gap with that may be too wide."], "on_the_method": {"known_error": "Twenty donors' levels were 0.15 eV from measured ones on average, but the seven deeper than 0.1 eV were 0.4 off and the worst 1.4; formation energies were 0.5 eV off for Schottky and Frenkel pairs, nearly all in halides, and a like calculation of neutral oxygen vacancies was 0.8 eV off."}}, "run_times": {"this_property": ["Our DFT code, r²SCAN single point (66 atoms, 15 k-points): 19 s on 16 vCPUs (AMD EPYC).", "Our DFT code, HSE06 single point with band energies (66 atoms, 6 k-points, bands at 5 k-points): 8.6 min on 32 vCPUs (AMD EPYC).", "Our DFT code, r²SCAN single point with band energies (66 atoms, 25 k-points, bands at 4 k-points): 22 s on 16 vCPUs (AMD EPYC).", "Our DFT code, r²SCAN DFPT Γ-point phonons, permittivity and Born charges with their ground state (66 atoms, 25 k-points, further k-points of its own for the field's response): 34 min on 16 vCPUs (AMD EPYC).", "pydefect, finite-size charge corrections, 14 runs: 2 to 3 s each on 4 vCPUs, summing to 34 s.", "Its runs, timed or not, include those on the perfect crystal, and any on an element, but not those behind its hull of competing phases."]}}